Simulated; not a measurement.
{"formula": "C4H4N2OS", "space_group": "P2_1/c", "property": "effective masses", "method": {"name": "r²SCAN+rVV10 without spin–orbit coupling or phonons, as the bare bands' conductivity masses, averaged over each edge's carriers at 300 K", "program": "The DFT code and BoltzTraP2 26.3.1"}, "notes": ["A carrier's mass is the harmonic mean over directions.", "The distance to the next band is the least at one k-point, among the states within 0.1 eV of the edge.", "A density-of-states mass gives the effective density of states at 300 K, and can lie under the conductivity mass where a band isn't parabolic.", "Coordinates of k are in the reciprocal axes of the conventional cell.", "The remaining notes are on the crystal's structure and ground state.", "In a crystal of molecules, the gap in r²SCAN+rVV10 was typically 35 to 45% narrower than by G₀W₀ in our tests."], "caution": "Some of these results are doubtful; see the notes after them.", "values": {"electron_mass_mₑ": 2.0, "electron_masses_by_direction_mₑ": {"at 5° from c": 1.1, "at 5° from the normal to the bc plane": 2.7, "along b": 3.8}, "electron_density_of_states_mass_mₑ": 2.2, "effective_density_of_conduction_states_at_300_K_per_cm3": 8.3e+19, "conduction_bottom_at": "zone-boundary point k = (0.5, 0, 0)", "distance_to_the_next_conduction_band_eV": 0.0, "hole_mass_mₑ": 14, "hole_masses_by_direction_mₑ": {"at 11° from c": 9.8, "along b": 13, "at 11° from the normal to the bc plane": 27}, "hole_density_of_states_mass_mₑ": 12, "effective_density_of_valence_states_at_300_K_per_cm3": 9.9e+20, "valence_top_at": "zone-boundary point k = (0.5, 0, 0)", "distance_to_the_next_valence_band_eV": 0.0}, "structure": {"cell": {"a": 4.47, "b": 12.323, "c": 9.186, "beta": 88.85}, "sites": [["C", "4e", 0.0645, 0.1589, 0.467], ["C", "4e", 0.0813, 0.6753, 0.6453], ["C", "4e", 0.2755, 0.7268, 0.7342], ["C", "4e", 0.3007, 0.6587, 0.2263], ["H", "4e", 0.046, 0.5884, 0.6475], ["H", "4e", 0.1644, 0.5267, 0.1039], ["H", "4e", 0.2328, 0.1907, 0.0174], ["H", "4e", 0.4087, 0.6815, 0.8102], ["O", "4e", 0.2175, 0.1089, 0.5546], ["N", "4e", 0.0865, 0.2311, 0.9503], ["N", "4e", 0.1392, 0.6093, 0.1198], ["S", "4e", 0.5027, 0.5808, 0.3381]], "relaxed_in": "r²SCAN+rVV10", "starting_structure": "a measured one from the Crystallography Open Database"}, "ground_state": {"method": "r²SCAN+rVV10", "program": "dft", "energy_above_hull_meV_per_atom": 133, "magnetic_order": "none"}, "notes_on_the_results": {"notes": ["The remaining notes are on the crystal's structure and ground state.", "Its cell's c ends 7% shorter than in the measured structure from which it began. The calculation leaves out thermal and zero-point expansion."], "on_the_method": {"known_error": "We have no test on crystals of molecules or on bands as narrow as its holes', whose masses depend strongly on the functional, and whose real carriers often hop as small polarons."}}, "run_times": {"this_property": ["r²SCAN+rVV10 single point with band energies, 6 runs (48 atoms, 20 k-points): from 20 s (bands at 38 k-points) to 2.3 min (bands at 320 k-points) on 16 vCPUs (Intel Xeon), summing to 5.0 min.", "BoltzTraP2, band interpolation and Boltzmann transport (48 atoms, 12 bands, 553 irreducible k-points): 16 s on 4 vCPUs (Intel Xeon).", "Together these used 82 vCPU-minutes."]}}